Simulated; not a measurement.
{"material": "amorphous SiO₂/largely crystalline HfO₂ with an oxide layer of 75% Lu and 25% Al", "family": "dipole layers between amorphous silica and largely crystalline hafnia", "design": {"dopant": "Al", "codopant": "Lu", "share": 75}, "added_cations_1e14_per_cm2": {"Al": 1.81, "Lu": 5.44}, "method": "Learned potentials made this structure. NEP89 quenched the two films, and PET-MAD relaxed them, and then, with every mass set to 25 u, melted the middle of the stack at 5000 K, held it at 3200 K for 4.5 ps, cooled it to 1400 K in 9 ps and then to 100 K, and relaxed it. r²SCAN at 500 eV (PAW, Γ point, dipole correction) then relaxed it for up to 12 steps, towards 0.12 eV/Å. Atoms tagged 0 stayed where the potentials put them, and those tagged 2 moved as one body. The undoped stacks' and crystalline oxides' values were calculated beforehand in the DFT code, with the same PAW files. A threshold shift is the vacuum step of a blank, which is the same stack with a layer of HfO₂, less this stack's.", "check_against_measurements": "This method missed its check: for six elements, differences between mean shifts were 0.32 V off, where 0.25 was allowed and predicting no change gives 0.44. That supports a large change's direction, and not its size. The other quantities are unchecked. Measured with Al alone, in other stacks: +40 mV for each 10¹⁴/cm² (Suarez-Segovia et al., IEEE Electron Device Letters), and +0.12 V for 0.56 nm of its oxide (Zheng et al., IEEE Transactions on Electron Devices, 2022). No measured shift was compared for Lu.", "limits": "There is no silicon channel, gate metal or fixed charge, and the layer was put at the interface by hand. The potentials have no explicit long-range electrostatics. PET-MAD's energies favour large dipoles more than r²SCAN's do, so it probably exaggerates differences between layers. The slab's free faces can set its gap. The melt's height is fixed by an assumed volume for each oxide, which the added thickness mostly repeats.", "note": "This is one small glass. Its step scatters from glass to glass by 0.6 to 1.2 V, depending on the layer, so only the mean of many is a prediction. A state's shares are as the DFT code divides it among the atoms, and another division would give other shares.", "zero_of_the_shifts": "The blank only adds HfO₂ to HfO₂, which should shift nothing, yet its vacuum step lies 0.26 ± 0.05 V from that of the stack with no layer, for an unknown cause. So the zero of these shifts is unsure by about that much, and those from the blank were mostly more negative than the measured ones. This layer's mean shift is negative from the blank and positive from the stack with no layer, so the calculation doesn't show which way it moves a threshold.", "threshold_shift_of_all_cells_V": {"mean": -0.116, "standard_error": 0.075, "cells": 128, "mean_from_the_stack_with_no_layer": 0.149}, "r2SCAN": {"vacuum_step_hafnia_less_silica_eV": 0.091, "slab_gap_eV": 3.963, "highest_filled_state_shares": {"O": 0.95, "Si": 0.0, "Hf": 0.04, "Al": 0.0, "Lu": 0.0}, "lowest_empty_state_shares": {"O": 0.64, "Si": 0.13, "Hf": 0.12, "Al": 0.01, "Lu": 0.11}, "threshold_shift_V": -1.913, "largest_force_left_eV_per_angstrom": 0.275, "dopants": {"Al": {"effective_coordination_number": 3.96, "oxygen_bond_angstrom": 1.754, "share_of_its_oxygens_on_Si": 0.25, "share_of_its_oxygens_on_Hf": 0.88}, "Lu": {"effective_coordination_number": 5.1, "oxygen_bond_angstrom": 2.215, "share_of_its_oxygens_on_Si": 0.37, "share_of_its_oxygens_on_Hf": 0.7}}, "Si_O_Si_bridges": 43, "oxygens_on_one_Si": 10, "O_O_bonds": 0}, "structure_from_the_learned_potentials": {"cell_angstrom": [10.5, 10.5, 29.0], "elements": "O O Si O O O O O O Si Si Si Si O O Si O Si O O O Si Si O O Si O O Si O O O O Si O Si Si O O Si O O O O O O O O Si O O O Si O O O O Si Si Si Si O Si Si O O O O O Si O O Hf O O Hf O Hf Hf O O O Hf Hf O O Hf O Hf O Hf O O O Hf O Hf O O O O O Hf O O O O O O O O O O O O O O O O Hf O O Hf Hf O O O Hf O O Hf Hf O O O Hf O O Hf Hf O Hf Hf Hf O O Al Al Lu O Lu O O O O O Lu O Lu Lu O O O Lu", "tags": "11001001010010001110111011101010100111100110100101100101011000010011101021212121212121112222221211111221222211121111211111121122221122221221212211111111111111111111", "positions_angstrom": [[9.374, 2.4, 11.865], [4.487, 8.524, 9.981], [0.344, 5.976, 6.247], [9.718, 9.804, 5.435], [3.589, 4.091, 10.214], [4.152, 6.838, 7.933], [7.251, 0.693, 5.319], [7.284, 3.706, 10.633], [0.529, 8.757, 7.554], [6.035, 0.884, 10.906], [0.458, 9.596, 8.926], [3.5, 6.407, 6.506], [7.247, 8.177, 12.984], [6.832, 5.11, 6.797], [0.654, 3.058, 7.978], [5.507, 4.121, 6.665], [6.85, 10.491, 9.805], [9.864, 8.906, 11.496], [7.707, 5.751, 9.06], [6.113, 8.684, 7.939], [1.113, 2.352, 10.577], [4.217, 2.93, 9.28], [7.178, 5.345, 10.528], [4.323, 5.068, 6.05], [0.541, 7.662, 11.666], [2.084, 7.841, 11.021], [4.155, 4.645, 12.74], [5.189, 3.599, 8.173], [1.341, 2.038, 9.005], [5.562, 2.706, 5.793], [5.741, 8.023, 12.341], [8.28, 10.356, 7.523], [5.113, 1.969, 10.197], [6.818, 10.139, 8.206], [4.544, 0.043, 5.403], [0.483, 2.93, 11.972], [4.322, 4.206, 14.345], [5.027, 10.434, 11.748], [9.743, 9.363, 9.953], [5.759, 1.071, 5.956], [3.595, 9.379, 7.554], [2.634, 6.281, 17.143], [0.526, 4.496, 12.172], [9.48, 6.137, 7.176], [0.896, 2.095, 13.322], [8.721, 3.647, 7.527], [3.735, 7.748, 5.544], [1.735, 8.837, 9.774], [0.486, 8.895, 5.92], [7.031, 1.557, 12.014], [8.396, 8.418, 11.849], [1.92, 6.02, 6.724], [4.563, 8.34, 8.358], [5.583, 5.722, 10.763], [1.916, 9.595, 5.475], [2.945, 2.068, 8.718], [0.292, 7.362, 5.35], [4.619, 8.899, 11.561], [4.08, 5.248, 11.226], [8.717, 0.44, 6.051], [3.476, 9.358, 5.925], [0.119, 4.393, 5.768], [10.071, 3.192, 6.762], [7.834, 2.992, 11.958], [9.642, 1.796, 6.05], [0.574, 0.648, 8.55], [2.918, 6.442, 11.002], [3.032, 8.709, 12.123], [4.889, 5.607, 15.037], [8.234, 5.179, 7.664], [8.228, 5.919, 11.549], [5.866, 0.78, 7.553], [6.549, 5.952, 22.154], [6.031, 10.448, 16.283], [4.8, 7.066, 21.863], [4.654, 4.907, 19.533], [6.548, 4.58, 23.626], [8.117, 2.545, 19.713], [1.302, 3.289, 23.254], [1.168, 1.057, 17.793], [3.051, 4.58, 23.625], [8.777, 9.249, 16.365], [8.3, 8.539, 23.25], [1.585, 10.013, 19.111], [1.303, 9.794, 21.667], [8.146, 1.136, 15.395], [7.088, 5.028, 14.882], [9.977, 1.864, 20.092], [3.049, 5.952, 22.151], [3.05, 9.83, 23.626], [10.05, 0.706, 22.15], [10.05, 4.582, 23.627], [3.05, 2.139, 23.681], [6.55, 7.389, 23.679], [1.391, 6.198, 18.633], [1.302, 4.544, 21.67], [9.73, 0.603, 17.085], [10.089, 6.296, 20.101], [3.483, 3.279, 19.546], [8.219, 1.672, 17.921], [10.43, 10.011, 12.526], [8.298, 4.544, 21.671], [8.3, 3.288, 23.254], [8.64, 4.305, 18.74], [10.05, 2.141, 23.678], [3.049, 7.388, 23.676], [4.8, 1.817, 21.863], [10.05, 7.392, 23.678], [6.028, 3.309, 18.93], [7.355, 6.567, 16.33], [0.054, 7.635, 14.392], [8.298, 9.794, 21.666], [9.918, 9.926, 18.806], [10.194, 6.318, 17.244], [10.323, 2.572, 16.105], [0.941, 8.1, 19.193], [8.3, 7.068, 21.862], [2.874, 0.849, 20.052], [2.871, 0.038, 15.058], [4.74, 1.707, 19.419], [6.417, 5.814, 20.074], [5.679, 3.335, 14.738], [9.395, 8.16, 19.829], [6.55, 0.703, 22.153], [4.506, 1.391, 17.513], [0.834, 4.209, 18.265], [10.049, 9.832, 23.62], [1.301, 8.539, 23.25], [4.8, 9.79, 21.669], [1.302, 1.82, 21.863], [7.274, 5.782, 18.249], [9.719, 4.256, 16.937], [4.801, 4.542, 21.668], [6.551, 2.139, 23.68], [6.551, 9.83, 23.625], [4.801, 8.536, 23.252], [2.972, 5.927, 19.976], [8.3, 1.82, 21.862], [3.05, 0.703, 22.154], [4.105, 9.932, 16.501], [1.3, 7.069, 21.861], [9.201, 7.309, 15.87], [10.049, 5.954, 22.154], [4.801, 3.288, 23.252], [4.451, 8.128, 15.925], [9.302, 5.245, 15.054], [7.449, 10.006, 15.486], [4.228, 6.512, 16.475], [9.477, 1.084, 13.753], [5.237, 5.774, 17.777], [1.375, 2.789, 19.719], [7.371, 9.526, 13.843], [7.841, 3.872, 13.297], [7.714, 6.92, 13.897], [7.566, 4.044, 16.537], [6.596, 1.098, 20.083], [9.746, 5.924, 12.977], [3.026, 3.537, 14.956], [1.775, 1.929, 15.407], [6.437, 2.135, 16.577], [8.038, 7.577, 18.66], [0.241, 0.147, 15.203], [3.069, 9.392, 18.073], [1.368, 9.284, 14.052]]}, "structure_after_r2SCAN": {"cell_angstrom": [10.5, 10.5, 29.0], "elements": "O O Si O O O O O O Si Si Si Si O O Si O Si O O O Si Si O O Si O O Si O O O O Si O Si Si O O Si O O O O O O O O Si O O O Si O O O O Si Si Si Si O Si Si O O O O O Si O O Hf O O Hf O Hf Hf O O O Hf Hf O O Hf O Hf O Hf O O O Hf O Hf O O O O O Hf O O O O O O O O O O O O O O O O Hf O O Hf Hf O O O Hf O O Hf Hf O O O Hf O O Hf Hf O Hf Hf Hf O O Al Al Lu O Lu O O O O O Lu O Lu Lu O O O Lu", "tags": "11001001010010001110111011101010100111100110100101100101011000010011101021212121212121112222221211111221222211121111211111121122221122221221212211111111111111111111", "positions_angstrom": [[9.22, 2.389, 11.664], [4.44, 8.544, 9.951], [0.344, 5.976, 6.247], [9.718, 9.804, 5.435], [3.468, 4.059, 10.089], [4.152, 6.838, 7.933], [7.251, 0.693, 5.319], [7.132, 3.683, 10.516], [0.529, 8.757, 7.554], [5.933, 0.849, 10.884], [0.458, 9.596, 8.926], [3.5, 6.407, 6.506], [7.183, 8.183, 12.804], [6.832, 5.11, 6.797], [0.654, 3.058, 7.978], [5.507, 4.121, 6.665], [6.794, 10.467, 9.808], [9.834, 8.827, 11.415], [7.708, 5.761, 9.055], [6.113, 8.684, 7.939], [1.086, 2.338, 10.566], [4.172, 2.899, 9.223], [7.026, 5.32, 10.458], [4.323, 5.068, 6.05], [0.465, 7.574, 11.544], [2.005, 7.826, 10.964], [3.863, 4.76, 12.587], [5.189, 3.599, 8.173], [1.334, 2.027, 8.998], [5.562, 2.706, 5.793], [5.665, 8.017, 12.238], [8.28, 10.356, 7.523], [5.037, 1.942, 10.164], [6.818, 10.139, 8.206], [4.544, 0.043, 5.403], [0.308, 2.908, 11.896], [3.927, 4.303, 14.183], [4.898, 10.431, 11.726], [9.702, 9.333, 9.886], [5.759, 1.071, 5.956], [3.595, 9.379, 7.554], [2.105, 6.221, 17.047], [0.341, 4.479, 12.07], [9.48, 6.137, 7.176], [0.594, 2.075, 13.261], [8.721, 3.647, 7.527], [3.735, 7.748, 5.544], [1.719, 8.902, 9.776], [0.486, 8.895, 5.92], [6.927, 1.532, 11.974], [8.366, 8.29, 11.7], [1.92, 6.02, 6.724], [4.563, 8.34, 8.358], [5.432, 5.708, 10.616], [1.916, 9.595, 5.475], [2.925, 2.016, 8.649], [0.292, 7.362, 5.35], [4.511, 8.893, 11.529], [3.918, 5.262, 11.057], [8.717, 0.44, 6.051], [3.476, 9.358, 5.925], [0.119, 4.393, 5.768], [10.071, 3.192, 6.762], [7.692, 2.982, 11.848], [9.642, 1.796, 6.05], [0.574, 0.648, 8.55], [2.796, 6.441, 10.765], [2.957, 8.626, 12.085], [4.465, 5.675, 14.937], [8.234, 5.179, 7.664], [7.962, 5.874, 11.589], [5.866, 0.78, 7.553], [5.93, 6.165, 21.974], [5.566, 10.31, 15.769], [4.181, 7.278, 21.683], [4.058, 5.113, 19.307], [5.928, 4.792, 23.446], [7.486, 2.696, 19.489], [0.682, 3.501, 23.074], [0.743, 1.154, 17.618], [2.432, 4.792, 23.445], [8.342, 9.267, 16.208], [7.681, 8.752, 23.07], [1.146, 10.143, 18.942], [0.683, 10.007, 21.487], [7.798, 1.122, 15.182], [6.735, 5.014, 14.696], [9.363, 2.056, 19.879], [2.43, 6.165, 21.972], [2.43, 10.042, 23.446], [9.431, 0.918, 21.97], [9.431, 4.795, 23.447], [2.431, 2.351, 23.501], [5.931, 7.601, 23.499], [0.807, 6.324, 18.511], [0.682, 4.756, 21.49], [9.273, 0.735, 16.931], [9.435, 6.528, 19.902], [2.895, 3.462, 19.155], [7.654, 1.742, 17.726], [10.374, 9.912, 12.464], [7.679, 4.756, 21.491], [7.681, 3.501, 23.074], [7.942, 4.497, 18.491], [9.431, 2.353, 23.498], [2.43, 7.601, 23.496], [4.181, 2.03, 21.684], [9.431, 7.604, 23.498], [5.445, 3.509, 18.908], [6.999, 6.476, 16.209], [-0.216, 7.626, 14.304], [7.679, 10.006, 21.486], [9.447, 10.124, 18.655], [9.668, 6.439, 17.138], [9.877, 2.657, 16.053], [0.425, 8.259, 18.986], [7.68, 7.281, 21.682], [2.317, 1.062, 19.881], [2.526, 0.279, 15.014], [4.194, 1.893, 19.196], [5.777, 6.063, 19.926], [5.27, 3.4, 14.458], [8.875, 8.435, 19.697], [5.93, 0.916, 21.973], [4.218, 1.41, 17.293], [0.204, 4.352, 18.207], [9.43, 10.044, 23.44], [0.682, 8.751, 23.07], [4.18, 10.003, 21.489], [0.682, 2.033, 21.683], [6.77, 6.16, 18.213], [9.17, 4.351, 16.812], [4.182, 4.754, 21.488], [5.932, 2.351, 23.5], [5.931, 10.042, 23.445], [4.181, 8.749, 23.072], [2.383, 6.101, 19.835], [7.68, 2.032, 21.682], [2.43, 0.916, 21.974], [3.685, 9.984, 16.352], [0.68, 7.281, 21.681], [8.802, 7.37, 15.677], [9.43, 6.167, 21.974], [4.182, 3.5, 23.072], [3.358, 8.196, 15.547], [8.973, 5.273, 14.926], [7.122, 10.002, 15.211], [3.613, 6.597, 16.265], [9.186, 0.939, 13.535], [4.728, 6.114, 17.618], [0.815, 2.928, 19.584], [7.386, 9.603, 13.55], [7.649, 3.817, 13.199], [7.491, 7.009, 13.856], [7.199, 3.863, 16.152], [6.004, 1.249, 19.897], [9.576, 5.894, 12.934], [2.608, 3.663, 14.776], [1.353, 2.06, 15.356], [6.039, 2.072, 16.185], [7.451, 7.97, 18.547], [-0.104, 0.146, 15.124], [2.708, 9.523, 17.996], [1.207, 9.224, 14.186]]}, "run_times": ["melt and quench of 2 cells with the learned potential PET-MAD, 64 runs (164 atoms): 2,341 to 5,345 s each on 4 vCPUs (AMD EPYC, Intel Xeon).", "r²SCAN relaxation, 128 runs (164 atoms): 129 to 1,800 s each on 16 vCPUs (AMD EPYC, Intel Xeon).", "HSE06 single point, 4 runs (164 atoms): 453 to 1,175 s each on 16 vCPUs (AMD EPYC, Intel Xeon)."]}